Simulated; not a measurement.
{"formula": "SrAu4Al8Si", "space_group": "P4mm", "property": "surface energy and work function", "of": {"face": "(1 0 3)", "terminations": ["Al, with Al at 0.35 Å and Si at 0.58 Å beneath it as cut", "Al, with Al at 0.36 Å and Au at 0.60 Å beneath it as cut"]}, "method": {"name": "r²SCAN on a slab", "program": "dft", "known_error": "In our r²SCAN tests, work functions were 0.2 eV too low on average and up to 0.7 (37 faces of 16 crystals), and five elements' mean surface energies within 21% of measurement; compounds' are untested."}, "notes": ["The surface stress is rough: in our test on one face of a metal, it went from 0.8 to 1.9 N/m with the mesh and the thickness.", "The slab's two sides differ, so its energy and stress are their means, and any pair of numbers is in the order of the terminations.", "The slab is bare and stoichiometric. A learned potential (PET-OMat) chose its cut and starting positions, from which r²SCAN relaxed it, with its middle held. A reconstruction may have been missed, and no other thickness was tried.", "The values leave out spin–orbit coupling."], "structure": {"cell": {"a": 4.277, "c": 14.438}, "sites": [["Sr", "1a", 0, 0, 0], ["Au", "1a", 0, 0, 0.2874], ["Au", "1a", 0, 0, 0.7009], ["Au", "1b", 0.5, 0.5, 0.4946], ["Au", "1b", 0.5, 0.5, 0.9075], ["Al", "2c", 0.5, 0, 0.1887], ["Al", "2c", 0.5, 0, 0.3915], ["Al", "2c", 0.5, 0, 0.5993], ["Al", "2c", 0.5, 0, 0.8037], ["Si", "1b", 0.5, 0.5, 0.0827]], "relaxed_in": "r²SCAN", "starting_structure": "a calculated one, made by putting other elements into a structure from the Materials Project or the Crystallography Open Database and relaxing it with the learned potential PET-OMat", "slab": {"atoms": 56, "thickness_A": 12.8, "surface_cell": {"a": 4.28, "b": 19.32, "gamma": 90.0}}}, "values": {"mean_surface_energy_J_per_m2": 1.1, "work_function_eV": [4.14, 3.9], "mean_tensile_surface_stress_averaged_over_directions_N_per_m": 0.0, "outer_atoms_move_out_from_slab_middle_A": [{"Al": -0.26}, {"Al": -0.21}]}, "ground_state": {"method": "r²SCAN", "program": "dft", "energy_above_hull_meV_per_atom": 13, "magnetic_order": "none"}, "notes_on_the_results": {"notes": ["The cut breaks 8.5 Au–Al (2.57 to 2.62 Å), 7.3 Sr–Al (3.46 to 3.55 Å), 2.4 Al–Al (2.93 to 2.95 Å), 2.4 Sr–Au (3.31 Å), 2.4 Sr–Si (3.25 Å), 1.2 Al–Si (2.63 Å) and 1.2 Au–Si (2.53 Å) bonds per nm², besides 10.9 Al–Al (3.00 to 3.02 Å) contacts, for the two new faces together.", "Another cut of this face gives 1.14 J/m², as the mean of its two sides.", "The remaining notes are on the crystal's structure and ground state.", "The crystal lies 13 meV per atom above another structure of this formula, one built by analogy with a form of SmAu₄Al₈Si, in space group I4/mmm."]}, "run_times": {"this_property": ["The learned potential PET-OMat, first guess at the structure, which DFT may not use (14 atoms): 7 s on 4 vCPUs (Intel Xeon).", "The learned potential PET-OMat, screening and relaxations of candidate slabs, 3 runs (at most 112 atoms): from 47 s (1 face) to 5.7 min (14 faces) on 16 vCPUs (AMD EPYC), summing to 9.4 min.", "r²SCAN relaxation in a fixed cell, 5 runs (cell with vacuum): from 19 s (14 atoms, 81 k-points, 5 steps) to 3.8 min (112 atoms, 9 k-points, 5 steps) on 16 vCPUs, summing to 8.1 min.", "r²SCAN single point, 9 runs: from 13 s (14 atoms, 845 k-points) to 5.9 min (112 atoms, 26 k-points, cell with vacuum) on 16 vCPUs (AMD EPYC), summing to 13 min.", "r²SCAN single point (14 atoms, 169 k-points, cell with vacuum): 22 s on 4 vCPUs (AMD EPYC).", "Together these used 8.2 vCPU-hours.", "These runs were for 5 cuts of its faces together."]}}